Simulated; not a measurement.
{"formula": "NiMn2I6", "space_group": "C2/m", "property": "effective masses", "method": {"name": "r²SCAN+U+rVV10 without spin–orbit coupling or phonons, as the bare bands' conductivity masses, averaged over each edge's carriers at 300 K", "program": "The DFT code and BoltzTraP2 26.3.1", "known_error": "We have no test on magnets, whose masses depend strongly on the functional and the U."}, "notes": ["A carrier's mass is the harmonic mean over directions.", "The distance to the next band is the least at one k-point, among the states within 0.1 eV of the edge.", "A density-of-states mass is that of one band with both spins which would hold as many carriers.", "Spin–orbit coupling on its heavy atoms can change the masses markedly.", "The moments are held in their order, which a real crystal may have lost at 300 K. Another order, even of nearly the same energy, can halve or double a heavy mass.", "These masses can depend strongly on the U, and with the same U two codes differed by a quarter in one of our tests. Real carriers in such a crystal may hop as small polarons, which are left out.", "Coordinates of k are in the reciprocal axes of the conventional cell.", "The remaining notes are on the crystal's structure and ground state.", "In our tests on five chlorides and bromides, the gap in r²SCAN with a U was up to 1.5 eV too narrow.", "r²SCAN+U+rVV10 can choose the wrong magnetic order, or give one to a crystal that really has none."], "caution": "The crystal's structure or ground state is in some doubt; see the notes after the results.", "structure": {"cell": {"a": 17.928, "b": 4.071, "c": 8.326, "beta": 104.32}, "sites": [["Ni", "2a", 0, 0, 0], ["Mn", "4i", 0.3338, 0, 0.6685], ["I", "4i", 0.1609, 0, 0.0821], ["I", "4i", 0.1663, 0, 0.5804], ["I", "4i", 0.5001, 0, 0.77]], "relaxed_in": "r²SCAN+U+rVV10 (U = 2.4 eV on Ni and 1.7 eV on Mn)", "starting_structure": "a calculated one from the Alexandria database"}, "values": {"electron_mass_mₑ": 2.9, "electron_masses_by_direction_mₑ": {"along b": 1.4, "along c": 3.5, "normal to the bc plane": 23}, "electron_mass_within_layers_mₑ": 2.5, "electron_density_of_states_mass_mₑ": 4.5, "effective_density_of_conduction_states_at_300_K_per_cm3": 2.4e+20, "conduction_bottom_at": "near k = (0.08, 0.23, −0.47)", "distance_to_the_next_conduction_band_of_its_spin_eV": 0.02, "distance_to_the_conduction_bottom_of_the_other_spin_eV": 1.21, "hole_mass_mₑ": 1.2, "hole_masses_by_direction_mₑ": {"along b": 0.81, "at 6° from the normal to the bc plane": 1.5, "at 6° from c": 1.9}, "hole_mass_within_layers_mₑ": 1.1, "hole_density_of_states_mass_mₑ": 2.6, "effective_density_of_valence_states_at_300_K_per_cm3": 1e+20, "valence_top_at": "zone-boundary point k = (0, 0, 0.5)", "distance_to_the_next_valence_band_of_its_spin_eV": 0.0, "distance_to_the_valence_top_of_the_other_spin_eV": 0.37}, "ground_state": {"method": "r²SCAN+U+rVV10", "program": "dft", "energy_above_hull_meV_per_atom": 10, "magnetic_order": "ferrimagnetic", "kind_of_order_is_decided_in_this_method": false}, "notes_on_the_results": {"notes": ["The remaining notes are on the crystal's structure and ground state.", "The magnetic order is undecided, since the lowest states are too close to rank with confidence.", "The gap depends on the order: in r²SCAN+U+rVV10 and on the same k-points, another state, with opposed spins and no net moment, has a gap that is 0.10 eV wider."]}, "run_times": {"this_property": ["r²SCAN+U+rVV10 single point with band energies, 6 runs (9 atoms, 160 k-points, spin-polarised): from 22 s (bands at 1 k-point) to 97 s (bands at 320 k-points) on 16 vCPUs (Intel Xeon), summing to 5.8 min.", "BoltzTraP2, band interpolation and Boltzmann transport (9 atoms, 8 bands, 563 irreducible k-points): 11 s on 4 vCPUs (AMD EPYC).", "Together these used 94 vCPU-minutes."]}}